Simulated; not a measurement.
{"formula": "Ca2In8Ga", "space_group": "P4/mmm", "property": "relaxed structure and formation energy", "method": {"name": "r²SCAN", "program": "dft", "known_error": "On alloys and other crystals with few anions or none in our tests, it missed measured formation enthalpies by 0.05 eV per atom and volumes by 1.5% on average. Its competing phases and elements may have used any of our builds. Put on one zero, their energies agreed within 0.13 meV per atom in nine of ten, but about one magnetic run in fifty ended in another state."}, "notes": ["A learned potential took the relaxation's first steps, and DFT finished it. No distortion of lower symmetry was looked for, except any that an order of spins or orbitals brings, so the crystal may be unstable against one.", "The hull is built from a list of measured and predicted phases of these elements, in the same method. Most of those were relaxed by a learned potential and then loosely by DFT, which in a few left the potential's cell as it was.", "The states at the Fermi level are averaged over about 0.1 eV.", "A label such as In1 counts that element's sites, in the structure's order.", "The formation energy is relative to fcc Ca, tetragonal In and α-Ga.", "Our list of phases has no other structure of this formula, so none was compared."], "structure": {"cell": {"a": 4.819, "c": 12.233}, "sites": [["Ca", "2g", 0, 0, 0.3135], ["In", "2e", 0, 0.5, 0.5], ["In", "2h", 0.5, 0.5, 0.3087], ["In", "4i", 0, 0.5, 0.1305], ["Ga", "1a", 0, 0, 0]], "relaxed_in": "r²SCAN", "before_relaxation": {"source": "a calculated one from the Alexandria database", "space_group": "P4/mmm", "cell": {"a": 4.826, "c": 12.562}, "sites": [["Ca", "2g", 0, 0, 0.3143], ["In", "2e", 0, 0.5, 0.5], ["In", "2h", 0.5, 0.5, 0.315], ["In", "4i", 0, 0.5, 0.1333], ["Ga", "1a", 0, 0, 0]]}}, "values": {"formation_energy_eV_per_atom": -0.278, "energy_above_hull_meV_per_atom": 61, "cohesive_energy_eV_per_atom": 2.66, "band_gap_eV": 0.0, "states_at_fermi_level_per_eV_per_atom": 0.4, "unenhanced_sommerfeld_coefficient_mJ_per_K2_per_mol_of_atoms": 0.94, "density_g_per_cm3": 6.24, "volume_Å3_per_atom": 25.83, "magnetic_order": "none", "dimensions_of_bonding": 3, "is_polar": false, "nearest_neighbours_Å": {"In–Ga": 2.89, "In–In": 3.19, "Ca–In": 3.29}, "neighbours": {"Ca": "12 In (4 at 3.29, 4 at 3.32 and 4 at 3.41 Å)", "In1": "4 Ca at 3.32 Å and 8 In (4 at 3.36 and 4 at 3.41 Å) [cuboctahedron]", "In2": "8 In (4 at 3.25 and 4 at 3.36 Å) and 4 Ca at 3.41 Å [cuboctahedron]", "In3": "2 Ga at 2.89 Å (113° apart), 7 In (1 at 3.19, 2 at 3.25 and 4 at 3.41 Å) and 2 Ca at 3.29 Å", "Ga": "8 In at 2.89 Å [cube]"}, "shortest_distances_of_other_pairs_Å": {"Ca–Ga": 3.83}, "lowest_mixture_of_other_formulas": [{"formula": "CaIn2", "space_group": "P6_3/mmc", "share_of_atoms": 0.477, "formation_energy_eV_per_atom": -0.594, "structure_is_from": "the Materials Project"}, {"formula": "In", "space_group": "Cmce", "share_of_atoms": 0.409, "formation_energy_eV_per_atom": -0.019, "lies_below_the_elements_reference": true, "structure_is_by_analogy": true}, {"formula": "CaGa4", "space_group": "I4/mmm", "share_of_atoms": 0.114, "formation_energy_eV_per_atom": -0.422, "structure_is_from": "the Materials Project"}], "energy_above_that_mixture_meV_per_atom": 61}, "notes_on_the_results": {"notes": ["No lower state came from starting with parallel or opposed spins."]}, "run_times": {"relaxation_and_ground_state": ["The learned potential PET-MAD, first guess at the structure, which DFT may not use (11 atoms): 13 s on 4 vCPUs (AMD EPYC).", "r²SCAN single point, 9 runs (11 atoms): from 9 s (100 k-points, light settings) to 29 s (100 k-points, spin-polarised, light settings) on 4 vCPUs (AMD EPYC), summing to 2.4 min.", "r²SCAN single point, 2 runs (22 atoms, spin-polarised, light settings): 11 s (50 k-points) and 17 s (75 k-points) on 16 vCPUs (AMD EPYC).", "r²SCAN relaxation, 2 runs (11 atoms, 5 steps): 10 s (128 k-points) and 14 s (294 k-points) on 16 vCPUs (AMD EPYC).", "r²SCAN single point with band energies (11 atoms, 192 k-points, bands at 102 k-points): 8 s on 16 vCPUs (AMD EPYC).", "Together these used 27 vCPU-minutes."]}}